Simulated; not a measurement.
{"step": "COOH* → CO2* + H*", "face": "Mo(321)", "about": "Part of a network of reactions for the thermal atomic layer deposition of Mo on itself. The slab was cut from the crystal at rev-vdW-DF2's lattice (a = 3.149 Å), and is 8.2 Å thick, with its lowest 45% of atoms held. It has narrow (110) terraces, between close-packed steps. In rev-vdW-DF2's tests of this slab with Cl, CO and an adatom, a finer k-mesh than the energies' moved an energy of adsorption by up to 0.02 eV (0.9%), a wider cell (where the site was the same) by 0.010 eV (0.5%), and more held layers by 0.007 eV (0.4%), where the percentages are of those energies' mean size.", "method": "Plane-wave PAW DFT in our DFT code. rev-vdW-DF2 made the structures and vibrations, from starts that learned potentials proposed, and r²SCAN+rVV10, optB88-vdW and RPBE are single points on those structures. optB88-vdW is close kin to rev-vdW-DF2, so their agreement shows little, and RPBE has no dispersion, so it binds large fragments too weakly. A star marks what is adsorbed. Each fragment is alone in its cell on a clean face, where a film that grows is crowded and rough. Energies are electronic, with no zero-point energy unless they say so. The slab is Mo66, with its lowest 30 atoms held, in a cell of 1.11 nm² by 25 Å, with a dipole correction. Its k-mesh is 2×2 shifted for structures and 3×3 for energies, which are extrapolated from a Gaussian smearing of 0.2 eV. Each energy had a search for lower electronic states. rev-vdW-DF2's also tested for a magnet, and the other methods have spin only where it found one. Wavenumbers are with the slab held still, so by the reduced mass the stretch of a bond to one of its atoms is too low, by up to about half where that atom is much the lighter. Reactants and products are each at their lowest found, and apart, from runs that aren't among those timed here. Atoms count as bonded within 1.22 times the sum of their covalent radii plus 0.1 Å, and hollows of different stacking aren't told apart.", "search": "The learned potential PET-MAD began 18 scans and 40 guesses with the bonds half made, and refined the lowest, which it also tried at 24 other places. Another learned potential climbed from 32 copies of the lowest tops. DFT tried 3 of the lowest paths, and a lower one may exist. Moves between sites and conformers are taken to be faster than the step. One calculator jumped between all these structures, which is the likely cause of any warning on its trajectory's energy.", "known_errors": ["Against 15 barriers of small molecules on Ru, Rh, Ir and NiAl, derived from measurements (three are those of functionals that match molecular beams, one of them RPBE), the mean absolute error was 0.41 eV (46% of the mean size) in rev-vdW-DF2, 0.50 (55%) in r²SCAN+rVV10, 0.35 (39%) in optB88-vdW and 0.16 (18%) in RPBE. On average rev-vdW-DF2 put the 7 from the gas 0.56 eV (77%) too low, the 5 splittings on the surface 0.29 eV (31%) too low and the 3 recombinations 0.28 eV (22%) too high. In rev-vdW-DF2, 29 differences between them of over 0.2 eV (0.87 on average) were 58% off, and 86% had the right sign. So rev-vdW-DF2 missed our pass mark (0.2 eV and 25%, with differences under 50% off and 85% right in sign). RPBE met it. Trends between faces are barely tested. No measured case had a halogen, a precursor or a large ligand, or was on Mo or a silicide.", "A random 162 steps were searched again on PET-MAD alone, about three times as hard and from another seed. In rev-vdW-DF2 its top was over 0.1 eV lower (about 14% of a typical barrier) in 24, and that much higher in 11. Only 10 of the lower ones were converged saddles that lead to the products, and those were at most 0.5 eV lower.", "As a test of the program alone, VASP made r²SCAN+rVV10 single points on the same structures for 1099 steps of smaller fragments without spin. Its barriers differed from our DFT code's by a mean 0.004 eV (0.6% of their mean size), and by at most 0.03."], "outcome": "The top is a saddle that was converged on DFT's forces, with a negative curvature along its mode. DFT relaxations from its two sides gave the structures before and after it. Those could stop at 0.05 eV/Å, so either may be a shelf and no true minimum.", "top_above_the_reactants_eV": {"rev-vdW-DF2": 0.57, "r²SCAN+rVV10": 0.66, "optB88-vdW": 0.63, "RPBE": 0.83, "range": "0.26 eV, 39% of their mean size (0.09 eV without RPBE)"}, "reaction_energy_eV": {"rev-vdW-DF2": -1.23, "r²SCAN+rVV10": -1.33, "optB88-vdW": -1.24, "RPBE": -0.97, "range": "0.36 eV, 30% of their mean size (0.10 eV without RPBE)", "signs": "agree"}, "rates": {"about": "By transition-state theory, at kT/h over the highest in free energy of the top and the two sides, with no tunnelling, diffusion or count of equivalent paths. Where two fragments meet, a constant is per site, and is to be multiplied by both coverages. The adsorbate's atoms vibrate harmonically on a rigid slab, with imaginary modes and those under 50 cm⁻¹ raised to that, which understates the entropy of what is loosely bound.", "°C": [200, 300, 400], "forward": {"rev-vdW-DF2_zero_point_change_to_the_top_eV": -0.2, "rev-vdW-DF2_prefactor_over_the_top_at_300_°C_per_s": "2.6e+12", "log10_rate_constant_per_s": {"rev-vdW-DF2": [8.4, 9.1, 9.6], "r²SCAN+rVV10": [7.5, 8.4, 9.0], "optB88-vdW": [7.7, 8.6, 9.2], "RPBE": [5.7, 6.9, 7.7], "range": [2.7, 2.2, 1.9], "range_without_RPBE": [0.9, 0.7, 0.6]}}, "backward": {"rev-vdW-DF2_zero_point_change_to_the_top_eV": -0.05, "rev-vdW-DF2_prefactor_over_the_top_at_300_°C_per_s": "8.4e+12", "log10_rate_constant_per_s": {"rev-vdW-DF2": [-5.8, -2.5, -0.2], "r²SCAN+rVV10": [-7.7, -4.1, -1.5], "optB88-vdW": [-6.6, -3.1, -0.7], "RPBE": [-5.7, -2.4, -0.1], "range": [2.0, 1.7, 1.4], "range_without_RPBE": [1.9, 1.6, 1.3]}}}, "in_rev-vdW-DF2": {"apart": {"COOH*": "O to 2 Mo; C to 2 Mo", "H*": "H to 2 Mo", "CO2*": "O to 2 Mo (×2); C to 2 Mo"}, "along_the_path": {"before": {"eV_against_the_top_on_the_structures_mesh": -0.3, "parting_O3–H4_Å": 0.98, "bonded": "O to 2 Mo; C to 2 Mo; O to 1 Mo"}, "top": {"eV_against_the_top_on_the_structures_mesh": 0.0, "parting_O3–H4_Å": 1.24, "bonded": "O to 2 Mo; C to 2 Mo; O to 1 Mo; H to 1 Mo"}, "after": {"eV_against_the_top_on_the_structures_mesh": -1.73, "parting_O3–H4_Å": 2.96, "bonded": "O to 2 Mo (×2); C to 3 Mo; H to 3 Mo"}}, "at_the_top": {"bonds_to_the_slab_Å": {"O1–Mo(s)": [2.2, 2.24], "C2–Mo(s)": [2.1, 2.35], "O3–Mo(s)": [2.39], "H4–Mo(s)": [2.07]}, "own_bonds_Å": {"O1–C2": 1.35, "C2–O3": 1.35, "O3–H4": 1.24}, "bader_charge_e": -1.21, "bader_charges_e": {"O1": -1.1, "C2": 0.78, "O3": -1.06, "H4": 0.17}, "work_function_eV": {"clean": 4.45, "with_it": 4.67}, "d_band_centre_of_the_bonded_atoms_when_clean_eV": -0.18, "largest_move_of_a_slab_atom_Å": 0.17, "wavenumbers_cm-1": "1353i 148 200 228 292 353 455 639 903 1056 1096 1186", "structure_Å": "O1 0.00 0.00 1.38; C2 0.26 1.08 0.61; O3 0.34 2.25 1.27; H4 -0.32 3.05 0.60; Mo(s) 0.39 -1.76 0.04; Mo(s) -1.79 0.05 0.10; Mo(s) 0.39 0.85 -1.47; Mo(s) 1.31 3.31 -0.65"}}, "run_times": ["a search for a fragment's poses with the learned potential PET-MAD (70 atoms): 281 s on 16 vCPUs (AMD EPYC).", "a search for a step's saddles with the learned potential PET-MAD (70 atoms): 754 s on 16 vCPUs (AMD EPYC).", "rev-vdW-DF2 search for a saddle and its ends in our DFT code, with the learned potential PET-MAD choosing the steps (70 atoms): 612 s on 16 vCPUs (AMD EPYC).", "rev-vdW-DF2 relaxation of a slab in our DFT code (66 atoms): 29 s on 16 vCPUs (AMD EPYC).", "rev-vdW-DF2 single point on a slab in our DFT code, with a search for lower electronic states, 3 runs (66 to 70 atoms): 16 to 463 s each on 16 vCPUs (AMD EPYC, Intel Xeon).", "r²SCAN+rVV10 single point on a slab in our DFT code, with a search for lower electronic states, 2 runs (66 to 70 atoms): 117 to 173 s each on 16 vCPUs (AMD EPYC).", "optB88-vdW single point on a slab in our DFT code, with a search for lower electronic states, 2 runs (66 to 70 atoms): 36 to 82 s each on 16 vCPUs (AMD EPYC).", "RPBE single point on a slab in our DFT code, with a search for lower electronic states, 2 runs (66 to 70 atoms): 34 to 44 s each on 16 vCPUs (AMD EPYC).", "searches for saddles and their ends with a learned potential, and not DFT (70 atoms): 15 s on one shared H100.", "rev-vdW-DF2 force constants of an adsorbate by finite differences in our DFT code (70 atoms): 762 s on 16 vCPUs (Intel Xeon)."]}